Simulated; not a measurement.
{"formula": "K4Nb2S11", "space_group": "Pca2_1", "property": "relaxed structure and ground state", "method": {"name": "r²SCAN0", "program": "dft", "in_general": "The crystal is relaxed with density functional theory in a plane-wave PAW code, using r²SCAN0, a hybrid of r²SCAN with a quarter of exact exchange, with spin. DFT starts from a learned potential's guess (PET-MAD or PET-OMat) where that lies near the starting structure, and from the starting structure too where the guess goes far. A few collinear magnetic orders are tried wherever a moment survives, and the relaxation keeps the starting symmetry unless such an order lowers it. All this is at 0 K, for perfectly ordered crystals, without zero-point energy, spin–orbit coupling, a Hubbard U or long-range dispersion forces. Here r²SCAN relaxes each crystal first and searches its magnetic orders. r²SCAN0 then relaxes it again on a coarser k-mesh, and its energy is corrected to the usual mesh by the change that r²SCAN shows between the two. In HSE06, where we tested it, that leaves an error of about 2 meV per atom in an insulator, and up to 20 in a metal. Where both functionals give a crystal no moments and a gap of over 0.15 eV, and r²SCAN shows that the coarser mesh displaces its structure, that is corrected in the same way.", "caveats": ["Here k is in the reciprocal axes of the conventional cell. r²SCAN0 is meant for wide gaps. In our tests, those that it put under 5 eV were 0.8 eV too wide on average."]}, "values": {"volume_Å3_per_atom": 26.32, "density_g_per_cm3": 2.58, "formation_energy_eV_per_atom": -1.124, "band_gap_eV": 3.21, "least_direct_gap_eV": 3.21, "magnetic_order": "none"}, "structure": {"cell": {"a": 13.248, "b": 7.479, "c": 18.065}, "sites": [["K", "4a", 0.0389, 0.2125, 0], ["K", "4a", 0.0875, 0.1839, 0.2965], ["K", "4a", 0.2133, 0.7993, 0.1492], ["K", "4a", 0.2269, 0.6588, 0.8966], ["Nb", "4a", 0.0608, 0.2592, 0.7434], ["Nb", "4a", 0.1195, 0.2024, 0.5564], ["S", "4a", 0.019, 0.4698, 0.6425], ["S", "4a", 0.0205, 0.0278, 0.6488], ["S", "4a", 0.0458, 0.7594, 1.0002], ["S", "4a", 0.0639, 0.398, 0.4522], ["S", "4a", 0.0839, 0.7464, 0.3051], ["S", "4a", 0.099, 0.5771, 0.729], ["S", "4a", 0.1591, 0.0161, 0.799], ["S", "4a", 0.1791, 0.2586, 0.8502], ["S", "4a", 0.1869, 0.9754, 0.4947], ["S", "4a", 0.2387, 0.4075, 0.0736], ["S", "4a", 0.2425, 0.2316, 0.6596]], "relaxed_in": "r²SCAN0", "starting_structure": "a measured one from the Crystallography Open Database", "before_relaxation": {"space_group": "Pca2_1", "cell": {"a": 13.107, "b": 7.471, "c": 17.966}, "sites": [["K", "4a", 0.0452, 0.2098, 0], ["K", "4a", 0.0868, 0.179, 0.2975], ["K", "4a", 0.2196, 0.805, 0.1467], ["K", "4a", 0.2297, 0.6535, 0.8939], ["Nb", "4a", 0.0589, 0.259, 0.7413], ["Nb", "4a", 0.1165, 0.2082, 0.5527], ["S", "4a", 0.0139, 0.4718, 0.6401], ["S", "4a", 0.019, 0.0261, 0.6455], ["S", "4a", 0.0513, 0.7569, 0.9962], ["S", "4a", 0.0571, 0.4064, 0.4484], ["S", "4a", 0.084, 0.744, 0.3036], ["S", "4a", 0.0963, 0.5806, 0.7279], ["S", "4a", 0.1587, 0.0143, 0.7973], ["S", "4a", 0.179, 0.2597, 0.8488], ["S", "4a", 0.1853, 0.9848, 0.4884], ["S", "4a", 0.2408, 0.4174, 0.0695], ["S", "4a", 0.2427, 0.2385, 0.656]]}}, "measured": ["Measured at 293 K: a = 13.107 Å, b = 7.471 Å and c = 17.966 Å (European Journal of Solid State and Inorganic Chemistry 33, 527, 1996; COD 4030817). The relaxed volume is 1.7% larger. In the measured cell, the relaxed fractional coordinates put every atom within 0.12 Å of its measured place."], "notes_on_the_results": {"notes": ["Relaxed K₄Nb₂S₁₁: space group Pca2_1, 68 atoms in the primitive cell, 26.32 Å³ per atom, 2.58 g/cm³", "Neighbours: K1 has 8 S at 3.30 to 3.89 Å and 1 Nb at 3.88 Å [3 more S at 4.04 to 4.09 Å]. K2 has 8 S at 3.25 to 3.59 Å [3 more S at 4.05 to 4.12 Å]. K3 has 10 S at 3.25 to 3.92 Å [2 more S at 4.29 to 4.32 Å]. K4 has 8 S at 3.07 to 3.71 Å [1 more S at 4.00 Å]. Nb1 and Nb2 have 7 S (6 at 2.22 to 2.50 and 1 at 2.85 to 2.86 Å) [distorted NbS₇ pentagonal bipyramid]. S1 and S11 have 1 S at 2.05 Å, 2 Nb (1 at 2.47 to 2.48 and 1 at 2.85 to 2.86 Å) and 2 K at 3.29 to 3.68 Å. S2 has 2 Nb at 2.49 Å (89° apart) and 4 K (3 at 3.33 to 3.42 and 1 at 3.92 Å). S3, S4, S6 and S8 have 1 S at 2.05 to 2.06 Å, 1 Nb at 2.43 to 2.50 Å (S–S–Nb 64 to 67°) and 3 K at 3.13 to 3.54 Å. S5 has 1 Nb at 2.22 Å and 4 K (3 at 3.07 to 3.32 and 1 at 3.89 Å). S7 has 1 S at 2.05 Å, 1 Nb at 2.45 Å (S–S–Nb 66°) and 4 K (1 at 3.32, 2 at 3.58 and 1 at 3.59 Å). S9 has 1 Nb at 2.22 Å and 3 K (1 at 3.17, 1 at 3.31 and 1 at 3.36 Å). S10 has 1 S at 2.05 Å, 1 Nb at 2.45 Å (S–S–Nb 66°) and 3 K (1 at 3.25, 1 at 3.30 and 1 at 3.71 Å). The shortest Nb–Nb distance is 3.49 Å.", "Formation energy: −1.124 eV per atom, from bcc K (space group Im-3m), bcc Nb (space group Im-3m) and orthorhombic S₈ (space group Fddd).", "Magnetism: no moments.", "r²SCAN had relaxed the crystal to 26.47 Å³ per atom.", "Band gap (r²SCAN0): 3.21 eV, direct, at the zone-boundary point k = (0, 0.5, 0). The conduction bands are as low at a point near k = (0.28, 0.5, 0), to within 0.01 eV. On this structure r²SCAN's gap is 1.67 eV, and direct. Here k is in the reciprocal axes of the conventional cell. r²SCAN0 is meant for wide gaps. In our tests, those that it put under 5 eV were 0.8 eV too wide on average."]}, "run_times": {"this_calculation": ["The learned potential PET-MAD, first guess at the structure, which DFT may not use (68 atoms): 13 s on 4 vCPUs (Intel Xeon).", "r²SCAN single point, 3 runs (68 atoms): from 50 s (30 k-points) to 1.8 min (6 k-points, spin-polarised) on 16 vCPUs, summing to 3.8 min.", "r²SCAN single point (68 atoms, 4 k-points): 30 s on 4 vCPUs (AMD EPYC).", "r²SCAN relaxation (68 atoms, 6 k-points, 8 steps): 77 s on 16 vCPUs (Intel Xeon).", "r²SCAN0 relaxation (68 atoms, 4 k-points, 7 steps): 3.4 min on 32 vCPUs (AMD EPYC).", "r²SCAN single point with band energies, 2 runs (68 atoms, 6 k-points): 66 s (bands at 29 k-points) and 78 s (bands at 31 k-points) on 16 vCPUs (AMD EPYC).", "r²SCAN0 single point with band energies (68 atoms, 4 k-points, bands at 1 k-point): 2.4 min on 32 vCPUs (AMD EPYC).", "Together these used 5.1 vCPU-hours."]}}